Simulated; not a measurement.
{"formula": "HgGeSe", "space_group": "P2_1/m", "property": "electric field gradients and quadrupole couplings", "method": {"name": "r²SCAN+rVV10", "program": "dft", "known_error": "These runs use's own PAW data, which differ from the ground state's."}, "notes": ["The gradients are for atoms at rest. Vzz is the tensor's principal value of largest size. A coupling is the size of eQVzz/h, for the isotope's tabulated quadrupole moment Q (Stone, IAEA, INDC(NDS)-0833, 2021).", "Spin–orbit coupling is left out, which can move the gradients at and beside Hg. In our tests it moved some heavy elements' by next to nothing, and Bi's in Bi₂Se₃ by over half.", "We haven't compared a gradient at Hg with measurement, so the known error doesn't cover it."], "caution": "Some of these results are doubtful; see the notes after them.", "structure": {"cell": {"a": 4.224, "b": 3.904, "c": 8.849, "beta": 89.88}, "sites": [["Hg", "2e", 0.2521, 0.25, 0.474], ["Ge", "2e", 0.1779, 0.25, 0.1488], ["Se", "2e", 0.232, 0.25, 0.8503]], "relaxed_in": "r²SCAN+rVV10", "starting_structure": "a calculated one from the Alexandria database"}, "values": {"sites": {"Hg": {"Vzz_1e21_V_per_m2": 7.99, "asymmetry": 0.49, "Vzz_axis": "along c (towards a neighbouring Ge)", "isotope": "201Hg", "quadrupole_coupling_size_MHz": 74.8, "highest_NQR_line_MHz": 38.8}, "Ge": {"Vzz_1e21_V_per_m2": -4.26, "asymmetry": 0.16, "isotope": "73Ge", "quadrupole_coupling_size_MHz": 20.2, "highest_NQR_line_MHz": 3.36}, "Se": {"Vzz_1e21_V_per_m2": -4.46, "asymmetry": 0.7}}}, "ground_state": {"method": "r²SCAN+rVV10", "program": "dft", "energy_above_hull_meV_per_atom": 70, "magnetic_order": "none"}, "notes_on_the_results": {"notes": ["At Ge and Se, a coarser mesh of k-points may change the gradient by up to a quarter, or by 0.04 × 10²¹ V/m² where it is small.", "The remaining notes are on the crystal's structure and ground state.", "The crystal's relaxation moved far from the starting structure."]}, "run_times": {"this_property": ["r²SCAN+rVV10 single point with electric field gradients (6 atoms, 2,640 k-points): 26 s on 16 vCPUs (Intel Xeon).", "r²SCAN+rVV10 single point with electric field gradients on a coarser k-mesh as a check (6 atoms, 1,280 k-points): 71 s on 4 vCPUs (Intel Xeon).", "Together these used 12 vCPU-minutes."]}}